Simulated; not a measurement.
{"formula": "KDyS2", "space_group": "R-3m", "property": "point defect", "of": {"defect": "S vacancy"}, "method": {"name": "DD-RSH-CAM supercell at one k-point, with the atoms held where r²SCAN+rVV10 left them after a search in PBEsol, and corrected for its size", "program": "VASP 6.6.1, with our DFT code for the band gap and the permittivities, and pydefect 0.10.1 for the correction", "known_error": "Seven anion vacancies' levels were 0.2 eV from measured ones on average."}, "notes": ["Charges from +2 to 0 were calculated, in a supercell of 48 atoms whose images lie 11.1 Å apart. There, at one mean-value k-point, away from Γ, VASP relaxed six defect structures with PBEsol, and then, with r²SCAN+rVV10, the best at each charge that the defect held. A relaxation stops, often at its first step in the second functional, once it is predicted to gain under 4 meV more in the first or 8 meV in the second, and that gain is counted. One that runs out of steps may have up to 50 meV left. The size correction (after Kumagai and Oba) uses a static permittivity of 6.9 to 13.2 by axis.", "The remaining notes are on the crystal's structure and ground state.", "Dy is calculated as trivalent, with its 4f electrons held in the core, so their moment and levels are left out. Its PAW file is pslibrary's, regenerated with an added f projector that was set by agreement with VASP.", "The gap in r²SCAN+rVV10 is usually too narrow, but the 4f levels that are left out, above all Pr's and Tb's, can really lie inside a wide gap, and make the real one narrower still."], "caution": "Some of these results are doubtful; see the notes after them.", "structure": {"cell": {"a": 4.016, "c": 21.791}, "sites": [["K", "3a", 0, 0, 0], ["Dy", "3b", 0, 0, 0.5], ["S", "6c", 0, 0, 0.2347]], "relaxed_in": "r²SCAN+rVV10", "starting_structure": "a measured one from the Crystallography Open Database"}, "values": {"host_band_gap_eV": 3.97, "stable_charges": [2, 1, 0], "further_charges_may_be_stable": true, "transition_levels": [{"charges": "+2/+1", "above_valence_band_eV": 2.51, "below_conduction_band_eV": 1.46}, {"charges": "+1/0", "above_valence_band_eV": 3.36, "below_conduction_band_eV": 0.61}]}, "ground_state": {"method": "r²SCAN+rVV10", "program": "our DFT code", "energy_above_hull_meV_per_atom": 0, "magnetic_order_without_4f_moments": "none"}, "notes_on_the_results": {"notes": ["VASP then ran DD-RSH-CAM on three of the defect's structures and on the perfect cell, with the atoms held. Those are the states that were stable in r²SCAN or might become so, and the hybrid hasn't tested any other charge. The valence-band top is the perfect cell's highest level, moved by r²SCAN's step from its k-point to the true top, and the gap of 4.0 eV is DD-RSH-CAM's by our DFT code. The 4f electrons of Dy are held in the core, so any band edge, level or trapping that they would bring is left out. DD-RSH-CAM's share of exact exchange falls from 100% at short range to 22% at long range, which is the inverse of the crystal's electronic permittivity, and is half way between at 0.4 Å.", "As the Fermi level rises through the gap, the defect's charge goes from +2 to +1, then 0. (+2/+1) lies 2.51 eV above the valence-band top and 1.46 eV below the conduction-band bottom. (+1/0) lies 3.36 eV above the valence-band top and 0.61 eV below the conduction-band bottom. No negative state was found to be stable in the gap.", "Counting from the valence-band top, the study from r²SCAN+rVV10's energies, in HSE06's gap of 3.2 eV, has (+2/+1) at 1.80 eV; (+1/0) at 2.80 eV. That puts (+2/+1) 1.42 eV and (+1/0) 0.41 eV below HSE06's conduction-band bottom.", "At a charge of +2, its 3 nearest Dy (at first 2.75 Å away) move about 0.3 Å outwards, and its 3 nearest K (at first 3.16 Å away) move about 0.15 Å outwards. At a charge of +1, with one unpaired electron and 67% of the atoms' spin on three Dy, its 3 nearest Dy (at first 2.75 Å away) move about 0.1 Å outwards, and its 3 nearest K (at first 3.16 Å away) move by under 0.05 Å on average. At a charge of 0, its 3 nearest Dy (at first 2.75 Å away) move about 0.05 Å inwards, and its 3 nearest K (at first 3.16 Å away) move about 0.05 Å inwards.", "No run was made at a negative charge, since the search stops where PBEsol shows no level of the defect's own for more electrons, so such a state isn't ruled out.", "The remaining notes are on the crystal's structure and ground state.", "Learned potentials relaxed some other structures of this formula and put them higher, and DFT didn't calculate them, so one may still be lower."]}, "run_times": {"this_property": ["Our DFT code, r²SCAN DFPT permittivity and Born charges with their ground state (4 atoms, 108 k-points, 256-point k-mesh for the field's response in a reduced basis, 400-point k-mesh for the sum of the electric susceptibility): 89 s on 4 vCPUs (AMD EPYC).", "Our DFT code, RPA@r²SCAN dielectric matrix at one q-point with its ground state (4 atoms, 4 k-points, 911 empty bands, 150 eV screening cutoff): 4 s on 16 vCPUs (AMD EPYC).", "Our DFT code, DD-RSH-CAM single point (4 atoms, 108 k-points): 16 s on 16 vCPUs (Intel Xeon).", "Our DFT code, r²SCAN single point, 2 runs (4 atoms): 6 s (108 k-points) and 8 s (400 k-points) on 4 vCPUs (AMD EPYC).", "Our DFT code, r²SCAN single point with band energies, 3 runs (4 atoms): from 6 s (108 k-points, bands at 8 k-points) to 8 s (108 k-points, bands at 68 k-points) on 4 vCPUs (AMD EPYC), summing to 20 s.", "Our DFT code, HSE06 single point (4 atoms, 108 k-points): 11 s on 16 vCPUs (AMD EPYC).", "Our DFT code, r²SCAN DFPT Γ-point phonons, permittivity and Born charges with their ground state (4 atoms, 108 k-points, 256-point k-mesh for the field's response in a reduced basis, 400-point k-mesh for the sum of the electric susceptibility): 2.8 min on 4 vCPUs (AMD EPYC).", "pydefect, finite-size charge corrections, 8 runs: 2 to 3 s each on 4 vCPUs (AMD EPYC), summing to 19 s.", "Its runs, timed or not, include those on the perfect crystal, and the semilocal search for the defect's structures."]}}